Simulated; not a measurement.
{"material": "amorphous Si₅₀La₃₈Al₇Ti₅ oxide", "family": "silicate, aluminate and oxynitride glasses", "design": {"Al": 7, "Mg": 0, "Sr": 0, "La": 38, "Y": 0, "Sc": 0, "Ta": 0, "Ti": 5, "nitrogen": 0}, "nominal_atomic_percent": {"Si": 18.02, "La": 13.69, "Al": 2.52, "Ti": 1.8, "O": 63.96}, "method": "A learned potential (a NEP fitted to r²SCAN) cooled 16 melts of about 399 atoms from 3680 K at 7 K/ps in LAMMPS. Anions were kept from pairing in the melts, and any percentage of N in the name is of the anions. The densities and neighbours are the potential's, at 300 K, over the 16 that stayed amorphous. The mean coordination counts the anions around a cation, which lie within 2.4 Å of Al, 3.2 Å of La, 2.1 Å of Si and 2.55 Å of Ti. The neighbours are counted in the same way. The rest are means over small cells, which the potential quenched faster. r²SCAN in the DFT code relaxed the atoms without spin, in a cell whose volume the potential had set, and HSE06 was run on the result. A gap lies between a cell's highest filled and lowest empty levels at Γ, so tail and defect states count. The formation energy is from the elements' crystals and O₂ and N₂ molecules, with no correction. The quench is many orders of magnitude faster than any real melt's, and the glass has no hydrogen or pores, so a deposited film may be denser or lighter. This composition may crystallise or unmix when it is really melted.", "check_against_measurements": {"summary": "This method's density was compared with 56 measurements on bulk silicate, aluminate and oxynitride glasses, of which 23 were new after the potential's last refit. It was 4% low on average and 11% low at worst, in the only glass with Ta, and a change between two glasses was off by 3.7% (root mean square). Only one glass had Ti, and every one with nitrogen also had Mg, Sr, Sc, Y or La. The number density is the same quantity over the known mean mass, so it has the same errors. No deposited film was compared, and nor was any gap, formation energy or coordination number.", "properties": {"density": {"bar": "met", "least_change_taken_as_resolved": "8%"}, "number density": {"bar": "met", "least_change_taken_as_resolved": "8%"}}}, "density_g_per_cm3": {"mean": 4.066, "standard_error": 0.014}, "atoms_per_nm3": {"mean": 68.286, "standard_error": 0.187}, "mean_coordination": {"mean": 5.285, "standard_error": 0.013}, "formation_energy_ev_per_atom": {"mean": -3.278, "standard_error": 0.006}, "r2scan_gap_ev": {"mean": 3.812, "standard_error": 0.096}, "hse06_gap_ev": {"mean": 5.129, "standard_error": 0.1}, "each_glass_density_g_per_cm3": [4.073, 4.15, 4.025, 4.083, 4.13, 3.97, 4.07, 4.044, 4.024, 4.065, 4.075, 4.19, 4.006, 4.013, 4.085, 4.048], "neighbours": {"Al": {"O": {"number": 4.118, "distance_angstrom": 1.775}}, "La": {"O": {"number": 7.224, "distance_angstrom": 2.573}}, "Si": {"O": {"number": 4.001, "distance_angstrom": 1.634}}, "Ti": {"O": {"number": 5.026, "distance_angstrom": 1.94}}}, "small_cells": {"asked": 6, "relaxed": 6, "with_hse06": 6, "whose_relaxation_ended_early": 0, "with_crystalline_order": 0}, "run_times": ["a learned potential's quench at 7 K/ps in LAMMPS, 4 melts to a run, 4 runs (397 to 402 atoms): 2,724 to 2,747 s each on 4 vCPUs (Intel Xeon).", "a learned potential's quench of 6 small cells in LAMMPS (78 atoms): 266 s on 4 vCPUs (AMD EPYC).", "r²SCAN relaxation, 6 runs (78 to 83 atoms): 50 to 157 s each on 16 vCPUs (Intel Xeon).", "r²SCAN single point, 6 runs (78 to 83 atoms): 9 to 21 s each on 16 vCPUs (Intel Xeon).", "HSE06 single point, 6 runs (78 to 83 atoms): 24 to 52 s each on 16 vCPUs (Intel Xeon)."]}